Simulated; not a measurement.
{"series": "Guests making the same hops into vacancies of amorphous Ti₄₂C₁₇N₄₁, in which only the guest changes", "guest": "Sn", "host": "amorphous Ti₄₂C₁₇N₄₁", "what": "One Sn atom on a site of Ti, hopping into a vacancy of that site's element beside it. A real glass needn't diffuse by vacancies, which can close up, above all when it's warm.", "method": "Plane-wave PAW DFT in our DFT code, in neutral cells at the host's own lattice, with a Gaussian smearing of 0.1 eV and no vibrational terms. r²SCAN relaxed the atoms to about 0.025 eV/Å, and ran climbing-image elastic bands to 0.06, at the one k-point (¼, ¼, ¼) and without the program's default test that a top has only one unstable direction. Its energies are single points with a search for lower electronic states, on a shifted 2×2×2 mesh, with a smooth cutoff centred on 510 eV, and are extrapolated to no smearing. PBEsol and RPBE have the same structures, scaled to the host's volume in that functional, with no relaxation or search of their own, so a very low barrier can come out negative. They start from r²SCAN's state, or for a foreign guest from V to Ni afresh, with a moment on it.", "search": "The learned potential PET-MAD-S 1.6 tried 24 random vacancies, each with up to three of its nearest like atoms. 22 stayed open at both ends of a hop with a barrier, and each took its easiest such hop. r²SCAN ran 12 of them for the host's own atom, and these are among those that it confirmed. So they aren't a fair sample of all its sites, and probably favour that atom over a guest. A guest starts from that atom's band. The potential also relaxed three bowed paths for it, and r²SCAN ran the lowest that went another way, if that was about as low. Other neighbours' hops, and the vacancy's way back round the guest, weren't tried.", "definitions": "The substitution energy is that of exchanging a host atom for the guest, with both elements as reservoirs. It and the binding count from any lower state to which the host relaxed once its atom was put back (host_settled_by_eV). A vacancy's formation energy is against its own element too. The binding is positive where the guest makes the vacancy cheaper to form. The barrier is the path's top over its start. The activation over the host's own atom is the guest's barrier, less that atom's on the same hop and less the binding. An element's reference is its crystal, relaxed in each functional: white (β) Sn; hexagonal close-packed Ti. A rate is (kT/h) exp(−barrier/kT), with that prefactor assumed, for a guest that is already at the start. It ignores the hop back, and so is no rate of diffusion. Neighbours lie within 0.45 Å of the sum of the two covalent radii. Charges and volumes are Bader's, and are null where the program warned of unstable basins at or beside the guest, and for Be, whose charges proved erratic. Moments are Hirshfeld's, and in a host that is otherwise no magnet a small one on the cell alone may be an artefact. atoms_near lists those within 3.6 Å of the guest, by their x, y and z from it in Å. band is at the one k-point, and gives each image's distance of the guest from its start in Å, and its energy in eV. Of the other bands, an unfinished one was usually stopped as too high, so its top is no saddle, and one to no well ends under 0.05 eV below its top. band's_warnings are the program's own codes. estimated_change_at_a_relaxed_volume_eV comes from the pressures and the bulk modulus, and isn't included in any value.", "lab_check": "This sort of host hasn't been checked. In metallic glasses, changes between guests in the main method's mean activation over the host's own atom missed those in measured activation energies of diffusion by 105% of their size.", "known_errors": "Sites differ, and one guest's barriers in one host scatter by a median 60% of their mean. A missed path leaves a barrier too high. Twice as many bowed paths from another seed moved 48 barriers by a mean of 0.000 eV (0.0% of their mean size). Going from the one k-point to the mesh moved 1309 barriers of voids and vacancies by a mean of 0.05 eV (5% of their mean size), and a 3×3×3 mesh then moved 16 voids' barriers by a mean of 0.02 eV (1% of their mean size). VASP's r²SCAN, on the same structures, differed from 23 barriers by a mean of 0.005 eV (0.5% of their mean size). The test of a top's order left 13 voids' barriers unchanged, 12 of them in metallic glasses. Three more, in trial cells of nitrides, gave no comparison, as the repeat found a lower start. No larger cell was tried.", "the_host": {"cells": "3 periodic cells with no surface, chosen from four or five for a low energy and no strong Bragg peak, though so small a cell can be partly ordered or demixed. Learned potentials quenched them from the melt (NEP89, under 1 GPa, at about 100 K/ps; PET-MAD-S 1.6 at about 800 K/ps), with springs to keep hot anions from pairing. The learned PET-MAD-S 1.6 annealed each briefly and kept whichever of 380 or more local disturbances, swaps of unlike atoms among them, lowered it, and r²SCAN relaxed it to about zero stress. Such a glass can still settle further, and a deposited film can be more porous, less pure or crystalline.", "atoms_in_a_cell": {"C": 20, "N": 50, "Ti": 50}, "in_r²SCAN_without_spin": {"density_g_cm3": 4.28, "one_cell's_rough_bulk_modulus_GPa": 150, "states_at_the_Fermi_level_per_eV_and_atom": 0.25, "mean_Bader_charges_e": {"C": -0.75, "N": -1.59, "Ti": 1.89}}}, "over_the_hops": {"on_Ti_sites": {"substitution_energy_eV": {"count": 4, "mean": {"r²SCAN": 5.53, "PBEsol": 5.36, "RPBE": 5.22}, "r²SCAN's_range": [4.9, 6.01], "r²SCAN's_standard_error": 0.27, "methods'_agreement_beyond_0.05_eV": {"on_each_member's_sign": {"agree": 4, "disagree": 0}, "on_each_pair's_order": {"agree": 5, "disagree": 0, "too_close_to_tell": 1}}}, "binding_to_the_vacancy_eV": {"count": 3, "mean": {"r²SCAN": 0.49, "PBEsol": 0.39, "RPBE": 0.44}, "r²SCAN's_range": [0.29, 0.78], "r²SCAN's_standard_error": 0.15, "methods'_agreement_beyond_0.05_eV": {"on_each_member's_sign": {"agree": 3, "disagree": 0}, "on_each_pair's_order": {"agree": 3, "disagree": 0}}}, "barrier_eV": {"count": 4, "mean": {"r²SCAN": 0.78, "PBEsol": 0.69, "RPBE": 0.71}, "r²SCAN's_range": [0.49, 1.13], "r²SCAN's_standard_error": 0.13, "methods'_agreement_beyond_0.05_eV": {"on_each_member's_sign": {"agree": 4, "disagree": 0}, "on_each_pair's_order": {"agree": 4, "disagree": 1, "too_close_to_tell": 1}}}, "activation_over_the_host's_own_atom_eV": {"count": 3, "mean": {"PBEsol": -1.29, "RPBE": -1.29}, "r²SCAN's_range": [-1.8, -1.08], "r²SCAN's_standard_error": 0.23, "methods'_agreement_beyond_0.05_eV": {"on_each_member's_sign": {"agree": 3, "disagree": 0}, "on_each_pair's_order": {"agree": 2, "disagree": 0, "too_close_to_tell": 1}}}}}, "hops": [{"hop": 1, "cell": 1, "between_sites_of": "Ti", "doubts": ["Some of these results are doubtful; see the notes after them."], "barrier_eV": {"r²SCAN": 0.69, "PBEsol": 0.7, "RPBE": 0.59}, "end_over_start_eV": {"r²SCAN": -0.02, "PBEsol": 0.04, "RPBE": -0.02}, "substitution_energy_eV": {"r²SCAN": 5.26, "PBEsol": 5.14, "RPBE": 5.08}, "binding_to_the_vacancy_eV": {"r²SCAN": 0.78, "PBEsol": 0.77, "RPBE": 0.74}, "activation_over_the_host's_own_atom_eV": {"r²SCAN": -1.8, "PBEsol": -1.72, "RPBE": -1.71}, "barrier_of_the_host's_own_atom_eV": {"r²SCAN": 1.7, "PBEsol": 1.65, "RPBE": 1.57}, "vacancy's_formation_energy_with_no_guest_eV": {"r²SCAN": 4.59, "PBEsol": 5.22, "RPBE": 3.99}, "log10_of_the_hop's_rate_per_s": {"100 °C": {"r²SCAN": 3.6, "PBEsol": 3.5, "RPBE": 4.9, "spread": 1.4}, "400 °C": {"r²SCAN": 8.0, "PBEsol": 7.9, "RPBE": 8.7, "spread": 0.8}}, "in_r²SCAN": {"with_no_vacancy": {"distance_from_the_site_Å": 0.1, "neighbours": {"C": {"count": 1, "shortest_Å": 2.26, "mean_Å": 2.26}, "N": {"count": 5, "shortest_Å": 2.11, "mean_Å": 2.24}, "Ti": {"count": 5, "shortest_Å": 2.67, "mean_Å": 2.89}}, "charge_e": 1.97, "volume_Å³": 12.5, "moment_μB": 0.0}, "at_the_start": {"neighbours": {"C": {"count": 1, "shortest_Å": 2.14, "mean_Å": 2.14}, "N": {"count": 3, "shortest_Å": 2.05, "mean_Å": 2.16}, "Ti": {"count": 5, "shortest_Å": 2.82, "mean_Å": 3.13}}, "charge_e": 1.92, "volume_Å³": 13.7, "moment_μB": 0.0, "atoms_near": "N -1.07 1.24 1.24; N 2.04 0.41 0.24; C -0.09 -1.50 1.53; N -1.92 0.46 -1.24; N 0.69 0.39 -2.47; N -0.74 -2.30 -1.41; Ti -0.96 -0.53 -2.60; Ti 0.07 -2.99 0.33; Ti -2.70 1.62 0.12; Ti 2.35 2.22 0.47; N 0.95 3.01 -0.97; Ti 3.22 -1.07 0.06; Ti -0.63 3.09 1.42; N 2.12 -2.75 -0.08"}, "at_the_top": {"neighbours": {"C": {"count": 1, "shortest_Å": 1.99, "mean_Å": 1.99}, "N": {"count": 2, "shortest_Å": 1.97, "mean_Å": 1.98}, "Ti": {"count": 5, "shortest_Å": 2.97, "mean_Å": 3.22}}, "charge_e": 1.86, "volume_Å³": 16.0, "moment_μB": 0.0}, "moving_most_across_the_top": "the guest", "at_the_end": {"neighbours": {"C": {"count": 2, "shortest_Å": 2.1, "mean_Å": 2.27}, "N": {"count": 4, "shortest_Å": 2.14, "mean_Å": 2.22}, "Ti": {"count": 6, "shortest_Å": 2.94, "mean_Å": 3.19}}, "charge_e": 2.05, "volume_Å³": 12.2, "moment_μB": 0.0}, "jump_Å": 2.13, "neighbours_left_behind": 4, "other_atoms_that_moved_over_1_Å": [], "band": [[0.0, 0.0], [0.1, 0.07], [0.5, 0.43], [1.1, 0.69], [1.6, 0.48], [2.0, 0.06], [2.1, -0.01]], "moved_with_spin": false, "rise_in_the_cell's_pressure_from_start_to_top_GPa": 0.81, "estimated_change_at_a_relaxed_volume_eV": {"barrier": -0.09}}, "notes_on_the_results": {"doubts": ["At the start, a host atom lies over 1 Å from its place in the hop of the host's own atom.", "At the end, a host atom lies over 1 Å from its place in the hop of the host's own atom."]}}, {"hop": 2, "cell": 2, "between_sites_of": "Ti", "doubts": ["Some of these results are doubtful; see the notes after them."], "barrier_eV": {"r²SCAN": 1.13, "PBEsol": 0.95, "RPBE": 0.81}, "end_over_start_eV": {"r²SCAN": 0.56, "PBEsol": 0.47, "RPBE": 0.22}, "substitution_energy_eV": {"r²SCAN": 4.9, "PBEsol": 4.78, "RPBE": 4.66}, "binding_to_the_vacancy_eV": {"r²SCAN": 0.41, "PBEsol": 0.27, "RPBE": 0.37}, "activation_over_the_host's_own_atom_eV": {"PBEsol": -1.16, "RPBE": -1.23}, "barrier_of_the_host's_own_atom_eV": {"PBEsol": 1.84, "RPBE": 1.67}, "vacancy's_formation_energy_with_no_guest_eV": {"r²SCAN": 3.32, "PBEsol": 3.8, "RPBE": 2.87}, "log10_of_the_hop's_rate_per_s": {"100 °C": {"r²SCAN": -2.3, "PBEsol": 0.1, "RPBE": 2.0, "spread": 4.3}, "400 °C": {"r²SCAN": 4.7, "PBEsol": 6.1, "RPBE": 7.1, "spread": 2.4}}, "in_r²SCAN": {"with_no_vacancy": {"distance_from_the_site_Å": 0.3, "neighbours": {"C": {"count": 1, "shortest_Å": 2.12, "mean_Å": 2.12}, "N": {"count": 3, "shortest_Å": 2.04, "mean_Å": 2.08}, "Ti": {"count": 6, "shortest_Å": 2.99, "mean_Å": 3.2}}, "charge_e": 1.92, "volume_Å³": 12.5, "moment_μB": 0.0, "cell's_moment_μB": 0.7}, "at_the_start": {"neighbours": {"C": {"count": 1, "shortest_Å": 2.09, "mean_Å": 2.09}, "N": {"count": 4, "shortest_Å": 2.06, "mean_Å": 2.19}, "Ti": {"count": 6, "shortest_Å": 2.97, "mean_Å": 3.24}}, "charge_e": 2.05, "volume_Å³": 12.4, "moment_μB": 0.0}, "at_the_top": {"neighbours": {"C": {"count": 1, "shortest_Å": 2.23, "mean_Å": 2.23}, "N": {"count": 3, "shortest_Å": 2.09, "mean_Å": 2.16}, "Ti": {"count": 6, "shortest_Å": 2.96, "mean_Å": 3.14}}, "charge_e": 1.94, "volume_Å³": 13.0, "moment_μB": 0.0, "cell's_moment_μB": 0.7}, "moving_most_across_the_top": "the guest", "at_the_end": {"neighbours": {"N": {"count": 4, "shortest_Å": 2.13, "mean_Å": 2.26}, "Ti": {"count": 5, "shortest_Å": 2.73, "mean_Å": 3.02}}, "charge_e": 1.45, "volume_Å³": 14.9, "moment_μB": 0.0}, "jump_Å": 2.24, "neighbours_left_behind": 7, "other_atoms_that_moved_over_1_Å": ["Ti 1.7"], "band": [[0.0, 0.0], [0.2, 0.27], [0.4, 0.55], [0.7, 0.79], [1.3, 1.1], [1.8, 0.92], [2.2, 0.77], [2.2, 0.73], [2.3, 0.54], [2.2, 0.61], [2.2, 0.58]], "band's_warnings": ["neb_end_point"], "moved_with_spin": false, "rise_in_the_cell's_pressure_from_start_to_top_GPa": 0.99, "estimated_change_at_a_relaxed_volume_eV": {"barrier": -0.1}}, "notes_on_the_results": {"doubts": ["At the start, a host atom lies over 1 Å from its place in the hop of the host's own atom."]}}, {"hop": 3, "cell": 2, "between_sites_of": "Ti", "no_binding": "The guest's places with and without the vacancy are 1.3 Å apart, so the difference between two sites might count as binding.", "doubts": ["At the start, the guest lies over 1 Å from its place in the hop of the host's own atom.", "Some of these results are doubtful; see the notes after them."], "barrier_eV": {"PBEsol": 0.81, "RPBE": 0.9}, "end_over_start_eV": {"r²SCAN": 0.8, "RPBE": 0.9}, "substitution_energy_eV": {"r²SCAN": 5.95, "PBEsol": 5.73, "RPBE": 5.5}, "barrier_of_the_host's_own_atom_eV": {"r²SCAN": 0.81, "PBEsol": 0.87, "RPBE": 0.83}, "vacancy's_formation_energy_with_no_guest_eV": {"r²SCAN": 4.2, "PBEsol": 4.57, "RPBE": 3.5}, "log10_of_the_hop's_rate_per_s": {"100 °C": {"r²SCAN": 1.8, "PBEsol": 2.0, "RPBE": 0.8, "spread": 1.2}, "400 °C": {"r²SCAN": 7.0, "PBEsol": 7.1, "RPBE": 6.4, "spread": 0.7}}, "in_r²SCAN": {"with_no_vacancy": {"distance_from_the_site_Å": 0.3, "neighbours": {"C": {"count": 1, "shortest_Å": 2.49, "mean_Å": 2.49}, "N": {"count": 3, "shortest_Å": 2.13, "mean_Å": 2.25}, "Ti": {"count": 9, "shortest_Å": 2.69, "mean_Å": 2.99}}, "charge_e": 1.02, "volume_Å³": 15.5, "moment_μB": 0.0}, "at_the_start": {"neighbours": {"C": {"count": 1, "shortest_Å": 2.5, "mean_Å": 2.5}, "N": {"count": 3, "shortest_Å": 2.13, "mean_Å": 2.19}, "Ti": {"count": 6, "shortest_Å": 2.8, "mean_Å": 3.03}}, "charge_e": 1.16, "volume_Å³": 17.8, "moment_μB": 0.0, "atoms_near": "N 0.14 1.43 1.57; N -2.02 0.87 -0.18; N 0.34 -1.41 1.69; C 1.50 -1.42 -1.41; Ti 0.82 0.10 -2.68; Ti -0.90 0.07 2.73; N 2.03 -2.06 -0.54; N -1.89 -2.19 1.00; Ti -1.48 2.46 1.09; Ti 0.03 -3.06 0.34; Ti -2.11 0.56 -2.22; Ti 1.96 2.17 1.40; N -0.42 1.81 -2.71; C -2.28 -1.36 2.01; N 3.20 1.03 0.40; N -2.61 -1.39 -1.67; Ti -3.38 0.24 1.04; Ti 0.88 2.94 -1.84"}, "at_the_top": {"neighbours": {"C": {"count": 2, "shortest_Å": 2.22, "mean_Å": 2.38}, "N": {"count": 4, "shortest_Å": 2.15, "mean_Å": 2.2}, "Ti": {"count": 6, "shortest_Å": 2.79, "mean_Å": 3.16}}, "charge_e": 1.75, "volume_Å³": 14.6, "moment_μB": 0.0}, "moving_most_across_the_top": "the guest", "at_the_end": {"neighbours": {"C": {"count": 2, "shortest_Å": 2.22, "mean_Å": 2.28}, "N": {"count": 4, "shortest_Å": 2.16, "mean_Å": 2.21}, "Ti": {"count": 7, "shortest_Å": 2.79, "mean_Å": 3.19}}, "charge_e": 1.81, "volume_Å³": 14.1, "moment_μB": 0.0}, "jump_Å": 1.58, "neighbours_left_behind": 3, "other_atoms_that_moved_over_1_Å": [], "band": [[0.0, 0.0], [0.3, 0.14], [0.7, 0.23], [0.9, 0.22], [1.0, 0.34], [1.2, 0.59], [1.4, 0.81], [1.6, 0.79]], "moved_with_spin": false, "rise_in_the_cell's_pressure_from_start_to_top_GPa": 0.04, "estimated_change_at_a_relaxed_volume_eV": {"barrier": 0.0}}, "notes_on_the_results": {"doubts": ["The end lies under 0.05 eV below the top, on the band or in the single points, so the guest may fall straight back."]}}, {"hop": 4, "cell": 3, "between_sites_of": "Ti", "barrier_eV": {"r²SCAN": 0.49, "PBEsol": 0.3, "RPBE": 0.56}, "end_over_start_eV": {"r²SCAN": -0.32, "PBEsol": -0.63, "RPBE": -0.32}, "substitution_energy_eV": {"r²SCAN": 6.01, "PBEsol": 5.77, "RPBE": 5.65}, "binding_to_the_vacancy_eV": {"r²SCAN": 0.29, "PBEsol": 0.13, "RPBE": 0.22}, "activation_over_the_host's_own_atom_eV": {"r²SCAN": -1.08, "PBEsol": -0.98, "RPBE": -0.91}, "barrier_of_the_host's_own_atom_eV": {"r²SCAN": 1.29, "PBEsol": 1.15, "RPBE": 1.25}, "vacancy's_formation_energy_with_no_guest_eV": {"r²SCAN": 3.02, "PBEsol": 3.43, "RPBE": 2.49}, "log10_of_the_hop's_rate_per_s": {"100 °C": {"r²SCAN": 6.2, "PBEsol": 8.8, "RPBE": 5.3, "spread": 3.5}, "400 °C": {"r²SCAN": 9.5, "PBEsol": 10.9, "RPBE": 9.0, "spread": 1.9}}, "in_r²SCAN": {"with_no_vacancy": {"distance_from_the_site_Å": 0.4, "neighbours": {"C": {"count": 2, "shortest_Å": 2.15, "mean_Å": 2.19}, "N": {"count": 4, "shortest_Å": 2.0, "mean_Å": 2.26}, "Ti": {"count": 7, "shortest_Å": 2.84, "mean_Å": 3.1}}, "charge_e": 1.77, "volume_Å³": 13.1, "moment_μB": 0.0}, "at_the_start": {"neighbours": {"C": {"count": 2, "shortest_Å": 2.14, "mean_Å": 2.17}, "N": {"count": 4, "shortest_Å": 2.01, "mean_Å": 2.24}, "Ti": {"count": 5, "shortest_Å": 2.89, "mean_Å": 3.04}}, "charge_e": 1.89, "volume_Å³": 13.2, "moment_μB": 0.0, "cell's_moment_μB": 0.6}, "at_the_top": {"neighbours": {"C": {"count": 2, "shortest_Å": 2.14, "mean_Å": 2.2}, "N": {"count": 3, "shortest_Å": 1.97, "mean_Å": 2.11}, "Ti": {"count": 7, "shortest_Å": 2.92, "mean_Å": 3.21}}, "charge_e": 1.89, "volume_Å³": 14.2, "moment_μB": 0.0, "cell's_moment_μB": 0.4, "atoms_near": "N 0.71 1.84 -0.08; N -1.86 0.84 0.59; C -1.07 -1.59 -0.97; N 1.59 -0.84 1.34; C -1.15 -1.88 0.51; C 0.96 -0.37 2.43; Ti -1.21 2.66 0.04; Ti 0.69 -2.76 0.84; Ti -2.96 -0.91 0.14; N 2.18 -1.69 -1.49; Ti -1.58 -0.76 -2.75; Ti 1.85 2.45 1.47; Ti 0.72 -2.43 -2.29; Ti 3.12 -1.43 0.17; N 0.19 2.47 2.52"}, "moving_most_across_the_top": "the guest", "at_the_end": {"neighbours": {"C": {"count": 1, "shortest_Å": 2.47, "mean_Å": 2.47}, "N": {"count": 4, "shortest_Å": 2.05, "mean_Å": 2.3}, "Ti": {"count": 8, "shortest_Å": 2.93, "mean_Å": 3.11}}, "charge_e": 1.23, "volume_Å³": 17.1, "moment_μB": 0.0, "cell's_moment_μB": 0.3}, "jump_Å": 2.71, "neighbours_left_behind": 8, "other_atoms_that_moved_over_1_Å": [], "band": [[0.0, 0.0], [0.1, -0.02], [0.6, 0.28], [1.2, 0.45], [1.8, 0.34], [2.3, -0.01], [2.6, -0.39], [2.7, -0.5], [2.7, -0.44], [2.7, -0.37], [2.7, -0.37]], "band's_warnings": ["neb_end_point"], "moved_with_spin": false, "rise_in_the_cell's_pressure_from_start_to_top_GPa": -1.2, "estimated_change_at_a_relaxed_volume_eV": {"barrier": 0.1}}, "notes_on_the_results": {"doubts": ["At the end, a host atom lies over 1 Å from its place in the hop of the host's own atom."]}}], "run_times": ["r²SCAN relaxations and elastic bands in our DFT code, for a hop into a vacancy, 4 runs (119 atoms): 29 to 48 s each on one H200.", "searches for lower electronic states, and single points in r²SCAN, PBEsol and RPBE, in our DFT code, 7 runs (119 to 120 atoms): 31 to 98 s each on one H200.", "a search for paths on the learned potential PET-MAD-S 1.6, 4 runs (119 atoms): 536 to 1,601 s each on 4 vCPUs (AMD EPYC).", "r²SCAN relaxations and elastic bands in our DFT code, for a hop into a vacancy, 4 runs (119 atoms): 596 to 1,198 s each on 16 vCPUs (Intel Xeon, Intel Xeon 6975P-C, Intel Xeon Platinum 8488C).", "searches for lower electronic states, and single points in r²SCAN, PBEsol and RPBE, in our DFT code, 8 runs (119 to 120 atoms): 821 to 4,725 s each on 16 vCPUs (AMD EPYC, AMD EPYC 9755, Intel Xeon Platinum 8488C).", "r²SCAN relaxations in our DFT code, of a guest on the host's site, 4 runs (120 atoms): 148 to 217 s each on 8 vCPUs (AMD EPYC, Intel Xeon).", "r²SCAN relaxation of an element's crystal in our DFT code, 2 runs (2 atoms): 12 to 33 s each on 8 vCPUs (AMD EPYC).", "PBEsol relaxation of an element's crystal in our DFT code, 2 runs (2 atoms): 8 to 26 s each on 8 vCPUs (AMD EPYC).", "RPBE relaxation of an element's crystal in our DFT code, 2 runs (2 atoms): 8 to 28 s each on 8 vCPUs (AMD EPYC)."]}